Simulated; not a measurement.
{"formula": "Pt2SnS6", "space_group": "C2/m", "property": "refractive index and optical absorption", "method": {"name": "r²SCAN+rVV10 by independent particles, moved to HSE06's gap, without excitons, local fields, phonons or spin–orbit coupling", "program": "dft", "known_error": "In our tests on 54 crystals with direct gaps over 1.2 eV, it missed the refractive index measured below the gap by 3% on average, while Abbe numbers were about a quarter too high, and absorption near the edge was often only half the measured."}, "notes": ["Local fields would lower the index and the absorption most for light polarised perpendicular to its layers. In our tests on four layered semiconductors, that index less the one within the layers was 0.2 to 0.6 too high, so a large birefringence may be half the real one, and a small one many times too small or of the wrong sign. If p, d or f levels of Pt form a band edge, spin–orbit coupling mixes them, which can brighten a weak or forbidden transition, though not one that parity forbids.", "The onsets share the error of HSE06's gap. In our tests on nine compounds of Pd, Pt or Ir without moments, none an oxide, fluoride or chloride, HSE06 missed the measured gap by 0.3 eV on average, either way.", "Coordinates of k are in the reciprocal axes of the conventional cell.", "The remaining notes are on the crystal's structure and ground state.", "The gap in r²SCAN+rVV10 is typically 20 to 30% too narrow, by our tests."], "structure": {"cell": {"a": 11.417, "b": 3.579, "c": 9.937, "beta": 113.78}, "sites": [["Pt", "4i", 0.3312, 0, 0.6641], ["Sn", "2a", 0, 0, 0], ["S", "4i", 0.0165, 0, 0.2647], ["S", "4i", 0.3206, 0, 0.42], ["S", "4i", 0.3257, 0, 0.9016]], "relaxed_in": "r²SCAN+rVV10", "starting_structure": "a calculated one from the Alexandria database"}, "values": {"refractive_index_at_long_wavelengths": 3.14, "electronic_permittivity": 9.85, "refractive_index_at_589_nm": 3.71, "refractive_index_at_589_nm_by_polarisation": {"at 20° from a": 3.33, "at 44° from c": 3.77, "along b": 4.0}, "birefringence_at_long_wavelengths": 0.462, "birefringence_at_589_nm": 0.662, "abbe_number": null, "onset_of_direct_absorption_at_1_per_μm_eV": 2.26, "onset_above_band_gap_eV": 0.33, "onset_of_direct_absorption_at_10_per_μm_eV": 2.54, "direct_absorption_at_589_nm_per_μm": 0, "efficiency_of_an_ideal_solar_cell_0.5_μm_thick_by_direct_absorption_percent": 14.1}, "ground_state": {"method": "r²SCAN+rVV10", "program": "dft", "energy_above_hull_meV_per_atom": 0, "magnetic_order": "none"}, "notes_on_the_results": {"notes": ["Every transition is moved up by 0.57 eV, which makes the least direct gap 2.26 eV, as in HSE06. The band gap in HSE06 is 1.93 eV, and without phonons nothing is absorbed between the two.", "The transition across r²SCAN+rVV10's least direct gap, at a point near k = (0, 0.19, 0), is weak: its Kane energy 2|p|²/m is 0.23 eV, as a mean over polarisations. The first transition at that point whose mean Kane energy is 1 eV or more lies 0.90 eV higher.", "The polarisations' onsets lie close together: their spread, from where one reaches 1 per μm to where all do, is 0.02 eV.", "Up to 9 eV, the mean ε₂, smoothed, has peaks of 16 at 3.5 eV and 7.7 at 7.8 eV.", "The mean index rises by 0.7838 from 656 to 486 nm, for an Abbe number of 3.5, which doesn't count, since the crystal absorbs at or near those wavelengths.", "Sunlight (AM1.5G) offers 16.2 mA/cm² above the band gap of 1.93 eV, of which a film 500 nm thick on a mirror, with no reflection at its front, absorbs 9.5 by direct transitions. With only the radiative loss of a perfect absorber with that gap, a film's efficiency would be 14.1%. With so indirect a gap a real film also absorbs with a phonon's help, as silicon does, and could be far more efficient."]}, "run_times": {"this_property": ["HSE06 single point with band energies (9 atoms, 120 k-points, bands at 10 k-points): 37 s on 16 vCPUs (AMD EPYC).", "r²SCAN+rVV10 single point with independent-particle optics, 2 runs (9 atoms, 120 k-points): 27 s (1 k-point for the optics, 26 empty bands) and 4.9 min (46 empty bands) on 4 vCPUs (AMD EPYC).", "Together these used 31 vCPU-minutes."]}}